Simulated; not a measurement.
{"formula": "Ba2S3", "space_group": "Cm", "property": "relaxed structure and formation energy", "method": {"name": "r²SCAN+rVV10", "program": "dft"}, "notes": ["A learned potential took the relaxation's first steps, and DFT finished it. No distortion of lower symmetry was looked for, except any that an order of spins or orbitals brings, so the crystal may be unstable against one.", "The hull is built from a list of measured and predicted phases of these elements, in the same method. Most of those were relaxed by a learned potential and then loosely by DFT, which in a few left the potential's cell as it was.", "A label such as Ba1 counts that element's sites, in the structure's order.", "The formation energy is relative to bcc Ba and orthorhombic S₈.", "The gap in r²SCAN+rVV10 is typically 20 to 30% too narrow, by our tests."], "structure": {"cell": {"a": 8.028, "b": 6.013, "c": 6.46, "beta": 98.42}, "sites": [["Ba", "2a", 0, 0, 0], ["Ba", "2a", 0.3862, 0, 0.475], ["S", "2a", 0.0028, 0, 0.5165], ["S", "2a", 0.3953, 0, 0.9637], ["S", "2a", 0.6362, 0, 0.1497]], "relaxed_in": "r²SCAN+rVV10", "before_relaxation": {"source": "a calculated one from the Alexandria database", "space_group": "Cm", "cell": {"a": 8.184, "b": 6.091, "c": 6.539, "beta": 96.47}, "sites": [["Ba", "2a", 0, 0, 0], ["Ba", "2a", 0.3881, 0, 0.4785], ["S", "2a", 0.0069, 0, 0.5151], ["S", "2a", 0.3954, 0, 0.9647], ["S", "2a", 0.6303, 0, 0.1394]]}}, "values": {"formation_energy_eV_per_atom": -1.912, "energy_above_hull_meV_per_atom": 86, "cohesive_energy_eV_per_atom": 4.65, "band_gap_eV": 2.19, "gap_is_direct": false, "least_direct_gap_eV": 2.24, "density_g_per_cm3": 3.99, "volume_Å3_per_atom": 30.85, "magnetic_order": "none", "dimensions_of_bonding": 3, "is_polar": true, "nearest_neighbours_Å": {"S–S": 2.12, "Ba–S": 3.11}, "neighbours": {"Ba1": "8 S at 3.12 to 3.33 Å", "Ba2": "6 S at 3.11 to 3.31 Å [2 more S at 4.03 Å]", "S1": "5 Ba (2 at 3.13, 2 at 3.15 and 1 at 3.33 Å)", "S2": "1 S at 2.12 Å and 5 Ba at 3.12 to 3.31 Å", "S3": "1 S at 2.12 Å and 4 Ba (1 at 3.11, 1 at 3.21 and 2 at 3.30 Å)"}, "lowest_mixture_of_other_formulas": [{"formula": "BaS", "space_group": "Fm-3m", "share_of_atoms": 0.6, "formation_energy_eV_per_atom": -2.448, "structure_is_from": "the Materials Project"}, {"formula": "BaS3", "space_group": "P-42_1m", "share_of_atoms": 0.4, "formation_energy_eV_per_atom": -1.321, "structure_is_from": "the Materials Project"}], "energy_above_that_mixture_meV_per_atom": 86}, "measured": ["Measured on Ba2S3 (I41md): density 4.13 g/cm³ (single crystal, X-ray density, X-ray diffraction)."], "notes_on_the_results": {"notes": ["Through its 8 S, Ba1 shares faces with 2 Ba, edges with 10 Ba, and corners with 3 Ba. Through its 6 S, Ba2 shares faces with 2 Ba, edges with 4 Ba, and corners with 9 Ba (Ba–S–Ba 106 to 177°).", "Another structure of this formula, one from the Materials Project in space group I4_1md, lies 46 meV per atom below the crystal. That structure has a formation energy of −1.958 eV per atom and 28.5 Å³ per atom, and is listed with 10 atoms in its primitive cell. On its own mesh of k-points, that structure's gap is 1.9 eV in r²SCAN+rVV10. The Materials Project or the COD lists a sample in that space group.", "No moments survive from a start with parallel spins.", "The band gap is indirect, from the zone-boundary point k = (1, 0, −0.5) to a point near k = (0.42, 0, 0.07). The least direct gap lies at the zone-boundary point k = (0.5, 0.5, 0). Here k is in the reciprocal axes of the conventional cell."], "on_the_method": {"known_error": "On compounds with a large volume per atom in our tests, it missed measured formation enthalpies by 0.06 eV per atom and volumes by 1.7% on average. Its competing phases and elements may have used any of our builds. Put on one zero, their energies agreed within 0.13 meV per atom in nine of ten, but about one magnetic run in fifty ended in another state."}}, "run_times": {"relaxation_and_ground_state": ["The learned potential PET-MAD, first guess at the structure, which DFT may not use (5 atoms): 13 s on 4 vCPUs (Intel Xeon).", "r²SCAN+rVV10 single point, 2 runs (5 atoms): 7 s (60 k-points, spin-polarised) and 10 s (240 k-points) on 4 vCPUs (AMD EPYC).", "r²SCAN+rVV10 relaxation (5 atoms, 60 k-points, 6 steps): 13 s on 4 vCPUs (AMD EPYC).", "r²SCAN+rVV10 single point with band energies, 3 runs (5 atoms, 60 k-points): from 6 s (bands at 11 k-points) to 12 s (bands at 114 k-points) on 4 vCPUs (AMD EPYC), summing to 27 s.", "Together these used 4.7 vCPU-minutes."]}}